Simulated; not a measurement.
{"formula": "K2LiCrH6", "space_group": "P-3m1", "property": "magnetic ordering temperature, exchange couplings and magnons", "method": {"name": "r²SCAN fit to collinear orders' energies, with a classical Monte Carlo", "program": "The DFT code and UppASD 6.0.2", "known_error": "On insulators in our tests, it came within a quarter of the measured ordering temperature for 8 of 17, and was mostly too high."}, "notes": ["These values belong to the calculated collinear order, which may well not be the real one, and another order would have others.", "The couplings are from the energies of collinear orders, with the relaxed crystal held. 12 runs were made, in cells of up to 40 atoms. The k-meshes have 16 to 36 points.", "The model leaves out anisotropy, which can hold a collinear order against a small gain.", "The Curie–Weiss temperature is much rougher than an ordering temperature, and can have the wrong sign where couplings compete.", "A coupling's neighbours are the number of such pairs that an atom of its first site has, on average.", "With the same couplings, quantum spins S would have mean-field and Curie–Weiss temperatures (S + 1)/S times as large as these classical ones.", "For Cr, Mn, Fe and Ni, r²SCAN's couplings are about 1.2 to 2.2 times too strong (judging by Alaei et al., arXiv:2504.15764). Classical spins order too low, which partly hides that in the temperature.", "The remaining notes are on the crystal's structure and ground state.", "r²SCAN can choose the wrong magnetic order, or give one to a crystal that really has none."], "caution": "Some of these results are doubtful; see the notes after them.", "values": {"neel_temperature_K": null, "mean_field_temperature_K": null, "curie_weiss_temperature_K": -11, "model_keeps_the_order": false, "magnon_bandwidth_meV": null, "mean_spins_with_what_they_induce_μB": {"Cr": 3.0}, "chief_couplings": [{"pair": "Cr–Cr", "distance_Å": 4.94, "neighbours": 2, "spins": "opposed", "J_meV": -0.3}, {"pair": "Cr–Cr", "distance_Å": 5.71, "neighbours": 6, "spins": "67% opposed", "J_meV": -0.37}, {"pair": "Cr–Cr", "distance_Å": 7.55, "neighbours": 12, "spins": "33% opposed", "J_meV": 0.0}]}, "structure": {"cell": {"a": 5.71, "c": 4.943}, "sites": [["K", "2d", "1/3", "2/3", 0.2673], ["Li", "1a", 0, 0, 0], ["Cr", "1b", 0, 0, 0.5], ["H", "6i", 0.1392, 0.8608, 0.7153]], "relaxed_in": "r²SCAN", "starting_structure": "a calculated one, made by putting other elements into a structure from the Materials Project or the Crystallography Open Database and relaxing it with the learned potential PET-OMat"}, "ground_state": {"method": "r²SCAN", "program": "dft", "energy_above_hull_meV_per_atom": 0, "magnetic_order": "antiferromagnetic"}, "notes_on_the_results": {"notes": ["They are fitted to E = −Σ J e·e over pairs of unit vectors, so a positive J favours parallel spins. There are 3 couplings, out to 7.6 Å, which take in those of longer bonds. The fit misses the energies by 0.00 meV per spin, where those energies span 2.1 meV per spin.", "All of one atom's couplings add up to: Cr +1.35 meV. In such a sum each counts as positive where it favours this order. In the model, parallel spins lie 2.1 meV per spin above this order, with the structure held.", "Cooled in UppASD, the model ends in a spiral or canted state, 0.19 meV per spin below this order. That gain is 21.7% of the cooled state's energy. In that state the Cr–Cr pairs at 5.71 Å that are parallel in this order have a mean cosine of −0.50, and the Cr–Cr pairs at 5.71 Å that are opposed in this order have a mean cosine of −0.50.", "In a classical Monte Carlo (UppASD) the cooled state orders at 3.8 K, against 6.7 K in mean field. Since that state isn't the collinear order that was calculated, neither of its temperatures is given as a value.", "The remaining notes are on the crystal's structure and ground state.", "Without a U, the gap in r²SCAN of a compound with moments on an open d shell can be several times too narrow."]}, "run_times": {"this_property": ["r²SCAN single point, 6 runs (20 atoms, 36 k-points, spin-polarised): 9 to 20 s each on 4 vCPUs (Intel Xeon), summing to 84 s.", "r²SCAN single point, 6 runs (40 atoms, spin-polarised): from 5 s (16 k-points) to 22 s (20 k-points) on 16 vCPUs, summing to 83 s.", "UppASD, classical Heisenberg Monte Carlo temperature scan with the model's ground state (2 spins and 20 couplings per cell, supercells of some thousands of spins): 28 s on 16 vCPUs (AMD EPYC).", "Together these used 35 vCPU-minutes."]}}